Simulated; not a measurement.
{"formula": "BaSi7N10", "space_group": "Pc", "property": "point defect", "of": {"defect": "P on Si's site", "site": ["Si", "2a", 0.4202, 0.0269, 0.3442]}, "method": {"name": "DD-RSH-CAM supercell at one k-point, with the atoms held where r²SCAN left them after a search in PBEsol, and corrected for its size", "program": "VASP 6.6.1, with our DFT code for the band gap and the permittivities, and pydefect 0.10.1 for the correction", "known_error": "Seventeen donors' levels were 0.19 eV from measured ones on average, but the six deeper than 0.1 eV were 0.4 off and the worst 1.7."}, "notes": ["Only the nearest neighbours are listed, so longer bonds may be left out.", "The remaining notes are on the crystal's structure and ground state.", "The gap in r²SCAN is typically 20 to 30% too narrow, by our tests."], "values": {"host_band_gap_eV": 6.31, "stable_charges": [1, -1], "transition_levels": [{"charges": "+1/-1", "above_valence_band_eV": 4.53, "below_conduction_band_eV": 1.77}]}, "structure": {"cell": {"a": 6.873, "b": 6.718, "c": 9.626, "beta": 106.22}, "sites": [["Ba", "2a", 0.0003, 0.0947, 0.0009], ["Si", "2a", 0.1103, 0.3759, 0.3648], ["Si", "2a", 0.2932, 0.3655, 0.6798], ["Si", "2a", 0.4202, 0.0269, 0.3442], ["Si", "2a", 0.476, 0.3713, 0.9851], ["Si", "2a", 0.603, 0.0276, 0.6563], ["Si", "2a", 0.6635, 0.3814, 0.2888], ["Si", "2a", 0.8508, 0.3939, 0.5996], ["N", "2a", 0.0718, 0.3885, 0.5407], ["N", "2a", 0.2154, 0.159, 0.3417], ["N", "2a", 0.2559, 0.4156, 0.8487], ["N", "2a", 0.3913, 0.1324, 0.6963], ["N", "2a", 0.4616, 0.4629, 0.1487], ["N", "2a", 0.5137, 0.1171, 0.0003], ["N", "2a", 0.6379, 0.1307, 0.307], ["N", "2a", 0.6744, 0.4996, 0.9486], ["N", "2a", 0.8009, 0.1678, 0.6546], ["N", "2a", 0.881, 0.4223, 0.2352]], "relaxed_in": "r²SCAN", "starting_structure": "a calculated one from the Materials Project"}, "ground_state": {"method": "r²SCAN", "program": "our DFT code", "energy_above_hull_meV_per_atom": 0, "magnetic_order": "none"}, "notes_on_the_results": {"notes": ["Charges from +1 to −1 were calculated, in a supercell of 72 atoms whose images lie 9.6 Å apart. There, at one mean-value k-point, away from Γ, VASP relaxed 13 defect structures with PBEsol, and then, with r²SCAN, the best at each charge that the defect held. A relaxation stops, often at its first step in the second functional, once it is predicted to gain under 4 meV more in the first or 8 meV in the second, and that gain is counted. One that runs out of steps may have up to 50 meV left. The size correction (after Kumagai and Oba) uses a static permittivity of 10.6 to 13.8 by axis. Of three sites it is on the one that is lowest at a charge of +1, by 0.26 and 0.32 eV in PBEsol. Its other charges were started only there, and on another site its levels may differ. Of the seven sites that Si has, only three were calculated.", "VASP then ran DD-RSH-CAM on three of the defect's structures and on the perfect cell, with the atoms held. Those are the states that were stable in r²SCAN or might become so, and the hybrid hasn't tested any other charge. The valence-band top is the perfect cell's highest level, moved by r²SCAN's step from its k-point to the true top, and the gap of 6.3 eV is DD-RSH-CAM's by our DFT code. DD-RSH-CAM's share of exact exchange falls from 100% at short range to 24% at long range, which is the inverse of the crystal's electronic permittivity, and is half way between at 0.3 Å.", "As the Fermi level rises through the gap, the defect's charge goes from +1 to −1. (+1/−1) lies 4.53 eV above the valence-band top and 1.77 eV below the conduction-band bottom. It takes more than one electron at once (negative U), and there the charge 0 lies 0.59 eV higher.", "Counting from the valence-band top, the study from r²SCAN's energies, in HSE06's gap of 5.3 eV, has (+1/−1) at 3.77 eV. That puts (+1/−1) 1.50 eV below HSE06's conduction-band bottom.", "At a charge of +1, it has 4 N at 1.57 to 1.69 Å, where Si had 4 N at 1.66 to 1.78 Å. At a charge of −1, it has 3 N at 1.65 to 1.74 Å, where Si had 4 N at 1.66 to 1.78 Å (of which 1 N is now 2.79 Å away), and lies 0.8 Å off the site."]}, "run_times": {"this_property": ["Our DFT code, r²SCAN DFPT permittivity and Born charges with their ground state (36 atoms, 24 k-points, further k-points of its own for the field's response): 26 s on 16 vCPUs (AMD EPYC).", "Our DFT code, RPA@r²SCAN dielectric matrix at one q-point with its ground state (36 atoms, 2 k-points, 1,780 empty bands, 150 eV screening cutoff): 82 s on 16 vCPUs (AMD EPYC).", "Our DFT code, DD-RSH-CAM single point (36 atoms, 12 k-points): 1.9 min on 16 vCPUs (AMD EPYC).", "Our DFT code, DD-RSH-CAM's screened stand-in single point with band energies (36 atoms, 12 k-points, bands at 1 k-point): 2.1 min on 16 vCPUs (AMD EPYC).", "Our DFT code, r²SCAN single point (36 atoms, 24 k-points): 26 s on 4 vCPUs (AMD EPYC).", "Our DFT code, HSE06 single point with band energies (36 atoms, 12 k-points, bands at 1 k-point): 98 s on 16 vCPUs (AMD EPYC).", "Our DFT code, r²SCAN single point with band energies (36 atoms, 48 k-points, bands at 4 k-points): 15 s on 16 vCPUs (AMD EPYC).", "Our DFT code, r²SCAN DFPT Γ-point phonons, permittivity and Born charges with their ground state (36 atoms, 24 k-points, further k-points of its own for the field's response): 1.8 min on 16 vCPUs (AMD EPYC).", "pydefect, finite-size charge corrections, 14 runs: 2 to 3 s each on 4 vCPUs, summing to 37 s.", "Its runs, timed or not, include those on the perfect crystal, and the semilocal search for the defect's structures."]}}